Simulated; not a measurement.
{"formula": "Ga2Br2Cl", "space_group": "P-1", "property": "spin–orbit splittings at the band edges", "method": {"name": "r²SCAN with spin–orbit coupling", "program": "dft", "known_error": "In our tests on 11 semiconductors with no atom heavier than tellurium, r²SCAN's split-off energies were typically 5% under the measured ones (in Carrier and Wei, arXiv:cond-mat/0403409), while its gaps are usually too narrow, and its spin splittings have had only one test against measurement (Sakano et al., arXiv:1205.3005)."}, "notes": ["The bands, and so the gap, were made self-consistent with spin–orbit coupling, with no atom moved.", "The crystal has an inversion, which with time reversal keeps every level twofold, so no band's spins are split.", "Coordinates of k are in the reciprocal axes of the conventional cell.", "The remaining notes are on the crystal's structure and ground state.", "The gap of a halide in r²SCAN+rVV10 is typically 25 to 35% too narrow, by our tests."], "caution": "The crystal's structure or ground state is in some doubt; see the notes after the results.", "values": {"r²SCAN_gap_without_the_coupling_eV": 1.94, "r²SCAN_gap_with_the_coupling_eV": 1.93, "valence_top_at": "zone-boundary point k = (0, 0.5, 0)", "conduction_bottom_at": "zone-boundary point k = (0.5, 0, 0.5)", "valence_spin_splitting_meV": 0, "valence_spin_splitting_coefficient_α_eV_Å": 0, "conduction_spin_splitting_meV": 0, "conduction_spin_splitting_coefficient_α_eV_Å": 0}, "structure": {"cell": {"a": 5.979, "b": 7.539, "c": 7.093, "alpha": 69.32, "beta": 68.42, "gamma": 79.12}, "sites": [["Ga", "2i", 0.0454, 0.2589, 0.5055], ["Ga", "2i", 0.1162, 0.007, 0.814], ["Br", "2i", 0.3048, 0.5274, 0.3214], ["Br", "2i", 0.5402, -0.0238, 0.751], ["Cl", "2i", 0.0823, 0.7112, 0.7776]], "relaxed_in": "r²SCAN+rVV10", "starting_structure": "a calculated one from the Alexandria database"}, "ground_state": {"method": "r²SCAN+rVV10", "program": "dft", "energy_above_hull_meV_per_atom": 18, "magnetic_order": "none"}, "notes_on_the_results": {"notes": ["Without the coupling, neither edge is a threefold level that lies clear of the other bands, so no split-off energy is given.", "The remaining notes are on the crystal's structure and ground state.", "The crystal's relaxation moved far from the starting structure."]}, "run_times": {"this_property": ["r²SCAN single point (10 atoms, 36 k-points): 5 s on 4 vCPUs (AMD EPYC).", "r²SCAN single point (10 atoms, 175 k-points): 13 s on 16 vCPUs (Intel Xeon).", "r²SCAN single point with band energies (10 atoms, 36 k-points, bands at 155 k-points): 11 s on 16 vCPUs (Intel Xeon).", "r²SCAN single point with band energies, 2 runs (10 atoms, 36 k-points): 11 s (bands at 15 k-points) and 14 s (bands at 60 k-points) on 4 vCPUs (Intel Xeon).", "r²SCAN+SOC single point with band energies (10 atoms, 36 k-points, with a search for the band edges over many further k-points): 12 s on 16 vCPUs (Intel Xeon).", "Together these used 12 vCPU-minutes."]}}